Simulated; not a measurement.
{"formula": "Sr2BiPdO6", "space_group": "P2_1/c", "property": "orbital make-up of the electronic states", "method": {"name": "r²SCAN, with Löwdin's projections of the states", "program": "our DFT code", "known_error": "In our tests on 61 crystals, our DFT code and VASP agreed within 0.05 eV on a centre and 1 point on a share nine times in ten, but another choice of orbitals often changes a share by 10 to 60% of itself, and typically moves a centre by 0.1 eV, or by 0.3 for an early metal's d and 0.7 for a metal's p."}, "notes": ["Our DFT code projects the states on free atoms' orbitals, made orthogonal by Löwdin's method, and our own script averages over energy, so counts and shares are approximate.", "A shell's centre is the mean energy of the middle 80% of its filled states, over all its element's atoms, and its marks are the means around their 10% and 90% points. Its count includes its share of the bonds, so a formally empty shell has one too.", "What a shell has below the lowest energy that is counted, as in the 2s bands of N, O and F, is left out, so its count can be short.", "Energies are from the Fermi level, and states are counted down to −12 eV, or −17 for Bi 6s. A shell may have gaps between its marks, so its centre is a mean and needn't be a level. Weight in a distant band can pull a mark far out, and the centre too.", "Densities of states are of both spins, and are converged to about 5%, except beside narrow peaks and in dips. Those at the Fermi level are averaged over about 0.1 eV, so beside a steep edge they take in its tail.", "The rest of the states lies in shells that aren't named, such as most elements' outer s, or in no orbital, as between the atoms. Most metals' empty p shells aren't projected on, so their neighbours' counts and shares take in part of that weight.", "The empty d shell of Sr is projected on for the shares, and not for the counts.", "The d shell of Sr is wide enough to take in part of the neighbours' states, so its weight at the Fermi level can be too high.", "These states are calculated without spin–orbit coupling, which would split Bi 6p."], "structure": {"cell": {"a": 5.768, "b": 5.815, "c": 9.973, "beta": 124.94}, "sites": [["Sr", "4e", 0.2601, 0.0396, 0.7514], ["Bi", "2a", 0, 0, 0], ["Pd", "2d", 0.5, 0, 0.5], ["O", "4e", 0.1806, 0.0196, 0.2569], ["O", "4e", 0.257, 0.7049, 0.0401], ["O", "4e", 0.3376, 0.2168, 0.0401]], "relaxed_in": "r²SCAN", "starting_structure": "a calculated one from the Alexandria database"}, "values": {"filled_shells": {"Bi 6s": {"electrons_per_atom": 1.2, "centre_eV": -9.48, "lower_mark_eV": -10.3, "upper_mark_eV": -1.9}, "Bi 6p": {"electrons_per_atom": 1.2, "centre_eV": -5.21, "lower_mark_eV": -6.4, "upper_mark_eV": -2.5}, "Pd 4d": {"electrons_per_atom": 8.0, "centre_eV": -3.75, "lower_mark_eV": -6.0, "upper_mark_eV": -1.0}, "O 2p": {"electrons_per_atom": 5.1, "centre_eV": -3.03, "lower_mark_eV": -5.8, "upper_mark_eV": -1.4}}, "states_at_the_fermi_level_per_eV_per_atom": 0.18, "mean_states_per_eV_per_atom_in_ranges_from_the_fermi_level": {"−1.5 to 0 eV": 0.44, "−0.3 to 0 eV": 0.27, "0 to 0.3 eV": 0.14, "0 to 1.5 eV": 0.16}, "shares_at_the_fermi_level_percent": {"O 2p": 52, "Pd 4d": 26, "Bi 6s": 11, "Sr 4d": 2, "Bi 6p": 1, "the rest": 7}, "states_at_the_fermi_level_per_eV_per_atom_of_its_element": {"Sr 4d": 0.014, "Bi 6s": 0.19, "Bi 6p": 0.025, "Pd 4d": 0.47, "O 2p": 0.16}}, "ground_state": {"method": "r²SCAN", "program": "our DFT code", "energy_above_hull_meV_per_atom": 27, "magnetic_order": "none"}, "notes_on_the_results": {"notes": ["Within 1.5 eV of the Fermi level the density of states, per eV and atom and averaged over about 0.1 eV, is highest (1.02) at −1.25 eV. It stays above half of that from −1.53 to −0.93 eV, which reaches beyond those 1.5 eV. Unaveraged, it is under 0.002, as in a gap or a very light band, from about −0.73 to −0.43 eV."]}, "run_times": {"this_property": ["Our DFT code, r²SCAN single point with density of states, 2 runs (20 atoms, 180 k-points, 1,152-point k-mesh for the density of states): 67 to 83 s each on 16 vCPUs (AMD EPYC).", "Of these, the runs added for the analysis of the shells (methods run: r²SCAN) used 22 vCPU-minutes.", "Of these, the runs added for the analysis of the Fermi level (methods run: r²SCAN) used 18 vCPU-minutes.", "A calculation may also rest on runs that weren't added for it."]}}